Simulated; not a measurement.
{"formula": "Na4PdIn3O8", "space_group": "C2/m", "property": "altermagnetism and spin splitting", "method": {"name": "r²SCAN", "program": "dft", "known_error": "Its classing of a given order agreed with a second analysis for all 137 antiferromagnets in our tests, so it is as sure as the calculated order and structure."}, "notes": ["The remaining notes are on the crystal's structure and ground state.", "r²SCAN can choose the wrong magnetic order, or give one to a crystal that really has none."], "caution": "The crystal's structure or ground state is in some doubt; see the notes after the results.", "values": {"is_altermagnet": false, "largest_spin_moment_within_a_sphere_μB": 0.53}, "structure": {"cell": {"a": 11.28, "b": 6.374, "c": 6.527, "beta": 124.07}, "sites": [["Na", "2a", 0, 0, 0], ["Na", "2b", 0, 0.5, 0], ["Na", "4e", 0.25, 0.25, 0], ["Pd", "2c", 0, 0, 0.5], ["In", "2d", 0, 0.5, 0.5], ["In", "4f", 0.25, 0.25, 0.5], ["O", "4i", 0.2524, 0, 0.7269], ["O", "4i", 0.2642, 0, 0.2842], ["O", "8j", 0.012, 0.2379, 0.2935]], "relaxed_in": "r²SCAN", "starting_structure": "a calculated one from the Alexandria database"}, "ground_state": {"method": "r²SCAN", "program": "dft", "energy_above_hull_meV_per_atom": 36, "magnetic_order": "antiferromagnetic"}, "notes_on_the_results": {"notes": ["In the calculated order, spins are parallel out to 6.37 Å, and opposed in all of the Pd–Pd pairs at 6.48 Å and in all at 6.53 Å. The real crystal's pattern can be another.", "It isn't an altermagnet, since a translation takes one spin's atoms to the other's, which makes the two spins' bands the same at every k-point. None of the orders that were searched is one.", "The remaining notes are on the crystal's structure and ground state.", "Without a U, the gap in r²SCAN of a compound with moments on an open d shell can be several times too narrow."]}}